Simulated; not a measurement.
{"formula": "LiScO2", "space_group": "I4_1/amd", "property": "phonon spectrum", "method": {"name": "harmonic phonons by finite displacements in r²SCAN", "program": "The DFT code for the forces and phonopy 4.13 for the interpolation, with our own scripts for the force constants and sums", "known_error": "In our tests of r²SCAN on insulators without moments, the highest optical frequency at Γ, without any longitudinal shift, was typically 1.3% from the measured one (91 crystals) and the entropy at 298 K 1.2% (62), with nine in ten within about 6 and 4%, but one soft polar mode was 30% too low."}, "notes": ["The force constants are from frozen waves at 15 distinct wavevectors, on a superlattice that is at least 16 Å across.", "The LO–TO splitting is from Born charges and ε∞ found by perturbation theory with r²SCAN.", "The optical frequencies at Γ are without the shift of the longitudinal modes.", "The sums over the modes are given whether or not the crystal survives to each temperature, and leave out anharmonicity and thermal expansion.", "An instability between the calculated wavevectors could be missed, as could a weak one to a uniform strain.", "The Debye temperature is that of a Debye spectrum with the same mean frequency, and can lie far from the usual one, which rests on the sound waves.", "The dispersion's lines are in the reciprocal axes of the conventional cell, and run from Γ up to the wave that doubles the primitive cell. A point with * is interpolated, which is least sure for the lowest branches, and can make a real mode imaginary. At ζ = 0 the longitudinal modes have their shift for that direction.", "Wavevectors q are in the reciprocal axes of the conventional cell.", "The remaining notes are on the crystal's structure and ground state.", "The gap in r²SCAN is typically 20 to 30% too narrow, by our tests."], "caution": "The crystal's structure or ground state is in some doubt; see the notes after the results.", "values": {"has_imaginary_modes": false, "highest_frequency_cm-1": 767, "optical_frequencies_at_gamma_cm-1": [150, 162, 236, 236, 284, 284, 311, 311, 362, 370, 382, 382, 393, 393, 423, 439, 476, 476, 516, 524, 524], "highest_longitudinal_frequency_at_gamma_cm-1": 767, "frequencies_at_zone_boundary_cm-1": {"q = (1/2, 0, 1/2)": [111, 160, 180, 200, 259, 263, 286, 293, 313, 314, 317, 370, 372, 382, 389, 404, 422, 444, 449, 460, 512, 537, 646, 695], "q = (1/2, 1/2, 0)": [121, 121, 202, 202, 244, 244, 265, 265, 295, 295, 361, 361, 378, 378, 413, 413, 503, 503, 510, 510, 548, 548, 687, 687], "q = (0, 0, 1)": [129, 129, 144, 144, 197, 197, 257, 257, 275, 275, 314, 314, 365, 365, 400, 400, 410, 410, 449, 449, 543, 543, 611, 611]}, "dispersion_cm-1": {"(ζ, 0, 0)": {"ζ = 0": [0, 0, 0, 150, 162, 236, 236, 284, 284, 311, 362, 370, 373, 382, 393, 393, 408, 423, 439, 476, 516, 524, 524, 767], "ζ = 1/4": [102, 110, 135, 143, 194, 258, 273, 296, 312, 313, 336, 347, 371, 379, 396, 400, 419, 434, 464, 466, 505, 516, 589, 744], "ζ = 1/2": [123, 124, 177, 186, 262, 263, 286, 309, 310, 316, 324, 371, 374, 375, 392, 405, 412, 443, 445, 466, 512, 539, 644, 696], "ζ = 3/4": [104, 106, 173, 209, 227, 238, 262, 287, 300, 302, 317, 326, 365, 373, 398, 409, 411, 414, 443, 457, 527, 532, 649, 663], "ζ = 1": [129, 129, 144, 144, 197, 197, 257, 257, 275, 275, 314, 314, 365, 365, 400, 400, 410, 410, 449, 449, 543, 543, 611, 611]}, "(ζ, ζ, 0)": {"ζ = 0": [0, 0, 0, 150, 162, 236, 236, 284, 284, 311, 362, 370, 373, 382, 393, 393, 408, 423, 439, 476, 516, 524, 524, 767], "ζ = 1/8*": [68, 75, 135, 144, 165, 247, 266, 277, 306, 312, 348, 348, 369, 390, 391, 410, 416, 424, 447, 471, 512, 522, 566, 758], "ζ = 1/4": [103, 124, 157, 183, 238, 250, 270, 282, 296, 330, 339, 357, 363, 374, 386, 412, 455, 472, 477, 480, 509, 518, 622, 745], "ζ = 3/8*": [114, 125, 203, 205, 228, 255, 268, 280, 281, 313, 347, 360, 363, 389, 407, 422, 471, 495, 507, 510, 528, 534, 658, 722], "ζ = 1/2": [121, 121, 202, 202, 244, 244, 265, 265, 295, 295, 361, 361, 378, 378, 413, 413, 503, 503, 510, 510, 548, 548, 687, 687]}, "(0, 0, ζ)": {"ζ = 0": [0, 0, 0, 162, 236, 236, 242, 284, 284, 311, 311, 370, 382, 382, 393, 393, 423, 439, 476, 476, 516, 524, 524, 671], "ζ = 1/4*": [48, 48, 52, 168, 233, 233, 235, 283, 283, 311, 311, 358, 378, 378, 397, 397, 422, 428, 471, 471, 528, 528, 529, 667], "ζ = 1/2": [92, 92, 92, 174, 222, 222, 222, 280, 280, 312, 312, 327, 371, 371, 404, 404, 410, 416, 461, 461, 535, 535, 555, 655], "ζ = 3/4*": [109, 127, 127, 161, 207, 207, 229, 277, 277, 291, 313, 313, 366, 366, 399, 408, 408, 408, 453, 453, 541, 541, 583, 636], "ζ = 1": [129, 129, 144, 144, 197, 197, 257, 257, 275, 275, 314, 314, 365, 365, 400, 400, 410, 410, 449, 449, 543, 543, 611, 611]}}, "density_of_states": {"bin_width_cm-1": 40, "percent_of_modes": [0, 1, 3, 5, 5, 7, 10, 12, 6, 14, 9, 9, 7, 5, 0, 1, 3, 3, 1, 0]}, "mean_frequency_cm-1": 363, "mean_frequency_by_element_cm-1": {"Li": 328, "Sc": 302, "O": 412}, "debye_temperature_of_the_mean_frequency_K": 697, "widest_gap_cm-1": 0, "zero_point_energy_meV_per_atom": 67.6, "vibrational_free_energy_meV_per_atom": {"50 K": 68, "100 K": 67, "200 K": 60, "298 K": 47, "600 K": -31, "1000 K": -190}, "vibrational_entropy_J_per_K_mol_atoms": {"50 K": 0.5, "100 K": 2.7, "200 K": 9.9, "298 K": 16.7, "600 K": 31.7, "1000 K": 43.9}, "isochoric_heat_capacity_J_per_K_mol_atoms": {"50 K": 1.4, "100 K": 6.0, "200 K": 14.7, "298 K": 19.1, "600 K": 23.2, "1000 K": 24.3}, "isochoric_specific_heat_at_298_K_J_per_g_K": 0.912, "mean_on_site_force_constant_N_per_m": {"Li": 51, "Sc": 288, "O": 180}, "rms_displacement_along_one_axis_at_298_K_Å": {"Li": 0.15, "Sc": 0.063, "O": 0.076}, "rms_displacement_along_one_axis_at_0_K_Å": {"Li": 0.097, "Sc": 0.039, "O": 0.055}, "rms_displacement_by_axis_at_298_K_Å": {"Li": {"c": 0.217, "perpendicular to c": 0.102}, "Sc": {"c": 0.065, "perpendicular to c": 0.062}, "O": {"c": 0.084, "perpendicular to c": 0.072}}}, "structure": {"origin_choice": 2, "cell": {"a": 4.18, "c": 9.277}, "sites": [["Li", "4a", 0, 0.75, 0.125], ["Sc", "4b", 0, 0.25, 0.375], ["O", "8e", 0, 0.25, 0.1461]], "relaxed_in": "r²SCAN", "starting_structure": "a calculated one from the Materials Project"}, "ground_state": {"method": "r²SCAN", "program": "dft", "energy_above_hull_meV_per_atom": 0, "magnetic_order": "none"}, "notes_on_the_results": {"notes": ["The zone's boundary is listed only where a wave doubles the cell. The softest mode there has 39% of its kinetic energy on Sc, 37% on Li and 23% on O, and moves the atoms mostly along c. Li moves furthest.", "The spectrum has no gap wider than 6 cm⁻¹.", "The remaining notes are on the crystal's structure and ground state.", "Learned potentials relaxed some other structures of this formula and put them higher, and DFT didn't calculate them, so one may still be lower."]}, "run_times": {"this_property": ["r²SCAN single point, 21 runs: from 5 s (8 atoms, 128 k-points) to 20 s (16 atoms, 64 k-points) on 4 vCPUs (AMD EPYC), summing to 4.9 min.", "r²SCAN single point, 51 runs: from 7 s (32 atoms, 32 k-points) to 23 s (64 atoms, 16 k-points) on 16 vCPUs (AMD EPYC), summing to 12 min.", "r²SCAN DFPT permittivity and Born charges with their ground state (8 atoms, 128 k-points, further k-points of its own for the field's response): 12 s on 4 vCPUs (Intel Xeon Platinum 8259CL).", "phonopy, phonon spectrum and thermal properties from given force constants (8 atoms): 4 s on 4 vCPUs (AMD EPYC).", "phonopy, phonon density of states from given force constants (8 atoms): 4 s on 4 vCPUs (AMD EPYC).", "phonopy, phonon dispersion from given force constants (8 atoms): 1 s on 4 vCPUs (AMD EPYC).", "Together these used 3.5 vCPU-hours."]}}